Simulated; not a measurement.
{"formula": "ScNiCuAl", "space_group": "F-43m", "property": "Bader charges", "method": {"name": "r²SCAN, with Bader's analysis of the density", "program": "our DFT code", "known_error": "In our tests on over 100 crystals, our DFT code's and VASP's mean charges of an element differed by 0.01 e in the median, and by about 0.3 e at most, in perchlorates, where our DFT code's match a calculation with all the electrons."}, "notes": ["A Bader charge is not an oxidation state: in a salt it's usually smaller, and in an alloy it also counts how the atoms share the space.", "Our own script averages the atoms' charges, and gives any maximum of the density on a bond between two like atoms of a non-metal or metalloid to those atoms.", "Electrons between the atoms, as in an electride, count as an atom's unless the density has a maximum there."], "values": {"mean_charges_e": {"Sc": 1.51, "Ni": -1.42, "Cu": -1.11, "Al": 1.02}, "mean_basin_volumes_Å3": {"Sc": 10.0, "Ni": 18.5, "Cu": 17.3, "Al": 10.6}}, "structure": {"cell": {"a": 6.086}, "sites": [["Sc", "4a", 0, 0, 0], ["Ni", "4c", 0.25, 0.25, 0.25], ["Cu", "4d", 0.75, 0.75, 0.75], ["Al", "4b", 0.5, 0.5, 0.5]], "relaxed_in": "r²SCAN", "starting_structure": "a calculated one from the Open Quantum Materials Database"}, "ground_state": {"method": "r²SCAN", "program": "our DFT code", "energy_above_hull_meV_per_atom": 20, "magnetic_order": "none"}, "run_times": {"this_property": ["Our DFT code, r²SCAN single point with Bader charges (4 atoms, 16×16×16 k-mesh): 18 s on 4 vCPUs (AMD EPYC)."]}}